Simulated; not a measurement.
{"formula": "Cs3TlFe2Cl8", "space_group": "C2", "property": "electric field gradients and quadrupole couplings", "method": {"name": "r²SCAN+U+rVV10 (U = 2.5 eV on Fe)", "program": "dft", "known_error": "In our tests on 74 crystals, none a known magnet or with a U, 83 quadrupole couplings lay typically 10% from the measured ones, but small ones can be far off, and in four salts with nearly degenerate d orbitals Fe's Mössbauer splittings were mostly 1.6 to 3 times too large."}, "notes": ["The gradients are for atoms at rest. Vzz is the tensor's principal value of largest size. A coupling is the size of eQVzz/h, for the isotope's tabulated quadrupole moment Q (Stone, IAEA, INDC(NDS)-0833, 2021). A site's number counts its element's sites in the structure's order.", "Spin–orbit coupling is left out, which can move the gradients at and beside Tl. In our tests it moved some heavy elements' by next to nothing, and Bi's in Bi₂Se₃ by over half.", "We haven't compared a gradient at Tl with measurement, so the known error doesn't cover it.", "The gradients are those of the magnetic state, whose order, uneven filling of the orbitals or slight distortion can give a site a gradient or an asymmetry that the structure's symmetry forbids. Where it makes a site's atoms differ, the largest is given. An NQR line leaves out the hyperfine field of that order, which would split it.", "The remaining notes are on the crystal's structure and ground state.", "In our tests on five chlorides and bromides, the gap in r²SCAN with a U was up to 1.5 eV too narrow.", "r²SCAN+U+rVV10 can choose the wrong magnetic order, or give one to a crystal that really has none.", "With a U, an order of the d orbitals can distort a crystal far more than it really does."], "caution": "Some of these results are doubtful; see the notes after them.", "values": {"sites": {"Cs1": {"Vzz_1e21_V_per_m2": -2.5, "asymmetry": 0.41, "isotope": "133Cs", "quadrupole_coupling_size_MHz": 0.207, "highest_NQR_line_MHz": 0.044}, "Cs2": {"Vzz_1e21_V_per_m2": 2.86, "asymmetry": 0.69, "isotope": "133Cs", "quadrupole_coupling_size_MHz": 0.237, "highest_NQR_line_MHz": 0.048}, "Tl": {"Vzz_1e21_V_per_m2": 4.28, "asymmetry": 0.85}, "Fe": {"Vzz_1e21_V_per_m2": 15.1, "asymmetry": 0.53}, "Cl1": {"Vzz_1e21_V_per_m2": 7.49, "asymmetry": 0.35, "Vzz_axis": "towards a neighbouring Fe", "isotope": "35Cl", "quadrupole_coupling_size_MHz": 14.8, "highest_NQR_line_MHz": 7.54}, "Cl2": {"Vzz_1e21_V_per_m2": 8.16, "asymmetry": 0.14, "Vzz_axis": "towards a neighbouring Fe", "isotope": "35Cl", "quadrupole_coupling_size_MHz": 16.1, "highest_NQR_line_MHz": 8.09}, "Cl3": {"Vzz_1e21_V_per_m2": 7.63, "asymmetry": 0.25, "Vzz_axis": "towards a neighbouring Fe", "isotope": "35Cl", "quadrupole_coupling_size_MHz": 15.1, "highest_NQR_line_MHz": 7.61}, "Cl4": {"Vzz_1e21_V_per_m2": 7.92, "asymmetry": 0.24, "Vzz_axis": "towards a neighbouring Fe", "isotope": "35Cl", "quadrupole_coupling_size_MHz": 15.6, "highest_NQR_line_MHz": 7.89}}}, "structure": {"cell": {"a": 12.868, "b": 7.475, "c": 9.431, "beta": 91.54}, "sites": [["Cs", "2a", 0, 0, 0], ["Cs", "4c", 0.1762, 0.5542, 0.3417], ["Tl", "2b", 0, 0.1107, 0.5], ["Fe", "4c", 0.1676, 0.574, 0.813], ["Cl", "4c", 0.0494, 0.3475, 0.7779], ["Cl", "4c", 0.0822, 0.801, 0.6745], ["Cl", "4c", 0.1878, 0.0205, 0.3269], ["Cl", "4c", 0.2244, 0.7239, 0.0106]], "relaxed_in": "r²SCAN+U+rVV10 (U = 2.5 eV on Fe)", "starting_structure": "a calculated one from the Alexandria database"}, "ground_state": {"method": "r²SCAN+U+rVV10", "program": "dft", "energy_above_hull_meV_per_atom": 58, "magnetic_order": "antiferromagnetic"}, "notes_on_the_results": {"notes": ["By Löwdin's projections, Cl2's p orbital along the axis of Vzz holds 1.77 electrons, and the two across it 1.88 each on average; Cl3's p orbital along the axis of Vzz holds 1.77 electrons, and the two across it 1.88 each on average; Cl4's p orbital along the axis of Vzz holds 1.79 electrons, and the two across it 1.89 each on average. These counts move charge from anions to cations, so they compare only between sites with like neighbours, and to about 0.03 electron. In our tests an imbalance of under 0.2 electron followed the gradient poorly.", "Where the asymmetry is near 1, Vzz's sign and axis say little.", "The remaining notes are on the crystal's structure and ground state.", "The crystal's relaxation moved far from the starting structure.", "The crystal's relaxation began in space group P-3m1 with 14 atoms in the primitive cell, and didn't keep that symmetry.", "The electrons with a U may settle in several states, and this is the lowest that a search found in this cell."]}, "run_times": {"this_property": ["r²SCAN+U+rVV10 single point with electric field gradients (14 atoms, 84 k-points, spin-polarised): 73 s on 16 vCPUs (Intel Xeon).", "r²SCAN+U+rVV10 single point (14 atoms, 84 k-points, spin-polarised): 2.2 min on 16 vCPUs (Intel Xeon).", "Together these used 55 vCPU-minutes."]}}